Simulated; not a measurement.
{"formula": "Ca6Si2Bi", "space_group": "Immm", "property": "optical response and colour of a metal", "method": {"name": "r²SCAN", "program": "dft", "known_error": "In our tests on 21 metals, its reflectance near 633 nm missed the measured one by 4 percentage points in the median, but by 19 to 28 in copper, TiN and AuAl₂, and in an earlier test by 38 in VN."}, "notes": ["The spectrum is that of independent particles, without local fields or spin–orbit coupling. The free electrons' damping isn't calculated, but taken as 0.1 eV. The transitions between bands are smeared by 0.1 eV, and their lifetimes, which would smooth peaks and dips, are left out.", "A reflectance is a flat surface's at normal incidence, and the colour is that of its mirror reflection in daylight. They and ε are means over polarisations. The film is free-standing and has that mean ε, and the sunlight is AM1.5G. The sphere is far smaller than the wavelength, and a value for a range is a mean over photon energy. The dip is the lowest clear local minimum from 390 to 750 nm, and its place is only rough.", "The lowest plasmon is taken as the first energy at which ε₁ rises through zero with an ε₂ under 2, or under 5 if that zero is sharp. The strongest peak of energy loss can lie far higher. Over 8 eV ε₁ often grazes zero, so the plasmon can be many eV wide, and another zero could have counted. Its energy hasn't been tested against measurement."], "values": {"unscreened_plasma_energy_of_free_electrons_eV": 0.95, "polarisation_of_plasmon_and_onset": "none, as they are those of the mean ε", "lowest_plasmon_eV": 11.86, "interband_onset_eV": null, "reflectance_percent": {"450 nm": 51, "550 nm": 40, "633 nm": 39, "650 nm": 40}, "permittivity_at_633_nm": {"ε1": 7.4, "ε2": 12}, "dip_in_reflectance": {"wavelength_nm": 630, "reflectance_percent": 39}, "interband_ε2": {"0.5 eV": 11, "0.75 eV": 4.7, "1 eV": 10, "1.25 eV": 12, "1.5 eV": 15, "2 eV": 12, "3 eV": 12, "5 eV": 5.1}, "colour_CIELAB": {"L*": 70, "a*": 2, "b*": -10, "C*": 11}, "sunlight_absorbed_by_an_opaque_piece_percent": 58, "daylight_through_a_10_nm_film_percent": 32, "width_of_hyperbolic_range_eV": 0.0, "absorption_of_a_small_sphere_in_water_um2_per_um3": {"400 to 700 nm": 14, "700 to 1350 nm": 4.5}, "mean_interband_ε2_from_800_to_2500_nm": 10}, "structure": {"cell": {"a": 9.709, "b": 10.281, "c": 10.791}, "sites": [["Ca", "8l", 0, 0.2806, 0.2323], ["Ca", "8m", 0.2017, 0, 0.1796], ["Ca", "8n", 0.2757, 0.3113, 0], ["Si", "4g", 0, 0.1202, 0], ["Si", "4i", 0, 0, 0.3899], ["Bi", "2b", 0, 0.5, 0.5], ["Bi", "2d", 0.5, 0, 0.5]], "relaxed_in": "r²SCAN", "starting_structure": "a calculated one from the Alexandria database"}, "ground_state": {"method": "r²SCAN", "program": "dft", "energy_above_hull_meV_per_atom": 78, "magnetic_order": "none"}, "notes_on_the_results": {"notes": ["The free electrons' plasma energy is 0.95 eV (1.0 along a, 1.0 along b and 0.9 along c). With the transitions between bands, the lowest plasmon lies at 11.86 eV, where the mean ε₁ rises through zero and ε₂, with the free electrons' part, is 0.28.", "Up to 8 eV, the mean ε₂ of the transitions between bands has local peaks of 15 at 1.5 eV and 19 at 2.6 eV. It is already over 1 at 0.3 eV, the lowest energy that is looked at, so no onset is given. A clear window, in which it stays under 1 just above the plasmon, is looked for only where the plasmon lies under 5 eV.", "At 633 nm, depending on the polarisation, it reflects 42% along a, 39% along b and 36% along c, a contrast of 6 points.", "The absorption of a small sphere of it in water has no strong, clear peak between 0.5 and 5 eV, but rises to 80 μm² per μm³ by 5 eV. The sphere's plasmon needs ε₁ near −3.5 and a small ε₂.", "From 2.64 eV to 3.36 eV, ε₁ is negative for one polarisation and positive for another, and that is the widest of several such stretches. But to count as hyperbolic it has to be larger in size than ε₂ in both, and no such range is 0.05 eV wide. Within that stretch it comes nearest at 2.72 eV, where ε is 2.8 + 13i along a, 1.5 + 19i along b and −4.3 + 20i along c."]}, "run_times": {"this_property": ["r²SCAN single point with independent-particle optics (18 atoms, 108 k-points, 289 bands, k·p interpolation between the k-points): 1.7 min on 16 vCPUs (AMD EPYC)."]}}